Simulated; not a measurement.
{"formula": "Cs2LuScS4", "space_group": "P-3m1", "property": "spin–orbit splittings at the band edges", "method": {"name": "r²SCAN with spin–orbit coupling", "program": "dft", "known_error": "In our tests on 11 semiconductors with no atom heavier than tellurium, r²SCAN's split-off energies were typically 5% under the measured ones (in Carrier and Wei, arXiv:cond-mat/0403409), while its gaps are usually too narrow, and its spin splittings have had only one test against measurement (Sakano et al., arXiv:1205.3005)."}, "notes": ["The bands, and so the gap, were made self-consistent with spin–orbit coupling, with no atom moved.", "The crystal has an inversion, which with time reversal keeps every level twofold, so no band's spins are split.", "The remaining notes are on the crystal's structure and ground state.", "The gap in r²SCAN+rVV10 is typically 20 to 30% too narrow, by our tests."], "values": {"r²SCAN_gap_without_the_coupling_eV": 2.15, "r²SCAN_gap_with_the_coupling_eV": 2.1, "valence_top_at": "Γ", "conduction_bottom_at": "M", "valence_spin_splitting_meV": 0, "valence_spin_splitting_coefficient_α_eV_Å": 0, "conduction_spin_splitting_meV": 0, "conduction_spin_splitting_coefficient_α_eV_Å": 0}, "structure": {"cell": {"a": 3.914, "c": 15.891}, "sites": [["Cs", "2d", "1/3", "2/3", 0.253], ["Lu", "1a", 0, 0, 0], ["Sc", "1b", 0, 0, 0.5], ["S", "2d", "1/3", "2/3", 0.5857], ["S", "2d", "1/3", "2/3", 0.9081]], "relaxed_in": "r²SCAN+rVV10", "starting_structure": "a calculated one from the Open Quantum Materials Database"}, "ground_state": {"method": "r²SCAN+rVV10", "program": "dft", "energy_above_hull_meV_per_atom": 4, "magnetic_order": "none"}, "notes_on_the_results": {"notes": ["Without the coupling, neither edge is a threefold level that lies clear of the other bands, so no split-off energy is given."]}, "run_times": {"this_property": ["r²SCAN single point, 2 runs (8 atoms): 6 s (72 k-points) and 10 s (225 k-points) on 4 vCPUs (AMD EPYC).", "r²SCAN single point with band energies, 2 runs (8 atoms, 72 k-points): 8 s (bands at 33 k-points) and 12 s (bands at 56 k-points) on 4 vCPUs (AMD EPYC).", "r²SCAN+SOC single point with band energies (8 atoms, 72 k-points, with a search for the band edges over many further k-points): 7 s on 16 vCPUs (AMD EPYC).", "Together these used 4.3 vCPU-minutes."]}}